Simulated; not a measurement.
{"formula": "MgCd7Te8", "space_group": "F-43m", "property": "point defect", "of": {"defect": "interstitial H"}, "method": {"name": "HSE06 supercell at one k-point, with the atoms held where r²SCAN+rVV10 left them after a search in PBEsol, and corrected for its size", "program": "VASP 6.6.1, with our DFT code for the band gap and the permittivities, and pydefect 0.10.1 for the correction", "known_error": "Hydrogen's levels were 0.09 eV from measured ones on average in eight semiconductors."}, "notes": ["Charges from +1 to −1 were calculated, in a supercell of 64 atoms whose images lie 13.0 Å apart. There, at one mean-value k-point, away from Γ, VASP relaxed twelve defect structures with PBEsol, and then, with r²SCAN+rVV10, the best at each charge that the defect held. A relaxation stops, often at its first step in the second functional, once it is predicted to gain under 4 meV more in the first or 8 meV in the second, and that gain is counted. One that runs out of steps may have up to 50 meV left. The size correction (after Kumagai and Oba) uses a static permittivity of 9.9.", "Only its likeliest places were calculated, so a lower one may have been missed. Only the nearest neighbours are listed, so longer bonds may be left out.", "The remaining notes are on the crystal's structure and ground state.", "The gap in r²SCAN+rVV10 is typically 20 to 30% too narrow, by our tests.", "With spin–orbit coupling a gap in r²SCAN+rVV10 is usually too narrow, so it needn't be nearer the real one than the gap without."], "caution": "Some of these results are doubtful; see the notes after them.", "structure": {"cell": {"a": 13.013}, "sites": [["Mg", "4a", 0, 0, 0], ["Cd", "4b", 0.5, 0.5, 0.5], ["Cd", "24g", 0.0007, 0.25, 0.25], ["Te", "16e", 0.1236, 0.1236, 0.1236], ["Te", "16e", 0.625, 0.625, 0.625]], "relaxed_in": "r²SCAN+rVV10", "starting_structure": "an ordered model of a disordered alloy, made by putting other elements into a structure from the Materials Project or the Crystallography Open Database and relaxing it with the learned potential PET-OMat"}, "values": {"host_band_gap_eV": 1.76, "stable_charges": null, "transition_levels": [{"charges": "+1/-1", "above_valence_band_eV": null, "below_conduction_band_eV": null}]}, "ground_state": {"method": "r²SCAN+rVV10", "program": "our DFT code", "energy_above_hull_meV_per_atom": 1, "magnetic_order": "none"}, "notes_on_the_results": {"notes": ["VASP then ran HSE06 on three of the defect's structures and on the perfect cell, with the atoms held. Those are the states that were stable in r²SCAN or might become so, and the hybrid hasn't tested any other charge. The valence-band top is the perfect cell's highest level, moved by r²SCAN's step from its k-point to the true top, and the gap of 1.8 eV is HSE06's by our DFT code. These values leave out spin–orbit coupling, which narrows the ground state's gap by 0.26 eV.", "As the Fermi level rises through the gap, the defect's charge seems to go from +1 to −1. (+1/−1) isn't settled: at a charge of 0, the search for a trapped electron found only one that has at most a quarter of its orbital on any one atom, and whose depth this method can't give. Whatever that state's energy, the charges +1 and −1 cross 1.20 eV above the valence-band top and 0.56 eV below the conduction-band bottom, so the donor level is at least that deep. The charge of −1 may not be stable at all, since the state at a charge of 0 may lie lower.", "Counting from the valence-band top, the study from r²SCAN+rVV10's energies, in the same gap, has (+1/−1) at 1.06 eV.", "At a charge of +1, it has 1 Te at 1.68 Å. At a charge of −1, it has 1 Mg at 1.84 Å and 1 Cd at 1.98 Å, and one Mg atom has moved 0.8 Å towards it.", "These further numbers aren't settled. By HSE06's own states, at +1, 0 and −1, (+1/0) lies 0.00 eV inside the conduction band.", "The remaining notes are on the crystal's structure and ground state.", "The ground state's band edges weren't searched for again with spin–orbit coupling, so its gap with that may be too wide."]}, "run_times": {"this_property": ["Our DFT code, r²SCAN single point, 2 runs (16 atoms): 9 s (16 k-points) and 15 s (4×4×4 k-mesh) on 4 vCPUs (AMD EPYC).", "Our DFT code, r²SCAN single point with band energies, 3 runs (16 atoms): from 10 s (16 k-points, bands at 2 k-points) to 31 s (16 k-points, bands at 22 k-points) on 4 vCPUs, summing to 62 s.", "Our DFT code, HSE06 single point (16 atoms, 3×3×3 k-mesh): 90 s on 16 vCPUs (AMD EPYC).", "Our DFT code, r²SCAN DFPT Γ-point phonons, permittivity and Born charges with their ground state (16 atoms, 4×4×4 k-mesh, 4×4×4 k-mesh for the density and further k-points of its own for the field's response): 2.1 min on 16 vCPUs (AMD EPYC).", "pydefect, finite-size charge corrections, 17 runs: 2 to 5 s each on 4 vCPUs (AMD EPYC), summing to 44 s.", "Its runs, timed or not, include those on the perfect crystal, and the semilocal search for the defect's structures."]}}